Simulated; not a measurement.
{"formula": "In4As3P", "space_group": "P-43m", "property": "point defect", "of": {"defect": "As vacancy"}, "method": {"name": "DD-RSH-CAM supercell at one k-point, with the atoms relaxed from where r²SCAN+rVV10 left them after a search in PBEsol, and corrected for its size, with r²SCAN+rVV10's changes of energy in a larger supercell of 96 atoms", "program": "VASP 6.6.1, with our DFT code for the band gap and the permittivities, and pydefect 0.10.1 for the correction", "known_error": "Seven anion vacancies' levels were 0.2 eV from measured ones on average; those tests had no larger supercell and no relaxation in the hybrid."}, "notes": ["Those differ slightly, which adds to the error of any difference between the runs, and can by itself fail a check.", "Charges from +3 to −3 were calculated, in a supercell of 48 atoms whose images lie 10.4 Å apart. There, at one mean-value k-point, away from Γ, VASP relaxed 19 defect structures with PBEsol, and then, with r²SCAN+rVV10, the best at each charge that the defect held. A relaxation stops, often at its first step in the second functional, once it is predicted to gain under 4 meV more in the first or 8 meV in the second, and that gain is counted. One that runs out of steps may have up to 50 meV left. The size correction (after Kumagai and Oba) uses a static permittivity of 13.9, from our DFT code's perturbation theory with r²SCAN. That functional gives this crystal a direct gap of only 0.37 eV, so the permittivity is a rough one, from a coarse k-mesh that avoids the points of high symmetry.", "A shallow level's depth isn't the hybrid's own, since the model takes its mass and permittivity from the study in r²SCAN."], "caution": "Some of these results are doubtful; see the notes after them.", "structure": {"cell": {"a": 6.032}, "sites": [["In", "4e", 0.246, 0.246, 0.246], ["As", "3c", 0, 0.5, 0.5], ["P", "1a", 0, 0, 0]], "relaxed_in": "r²SCAN+rVV10", "starting_structure": "an ordered model of a disordered alloy, made by putting other elements into a structure from the Materials Project or the Crystallography Open Database and relaxing it with the learned potential PET-OMat"}, "values": {"host_band_gap_eV": 0.71, "stable_charges": [3, 1, 0], "transition_levels": [{"charges": "+3/+1", "above_valence_band_eV": 0.1, "below_conduction_band_eV": 0.62}, {"charges": "+1/0", "above_valence_band_eV": 0.71, "below_conduction_band_eV": 0.0, "kind": "shallow donor"}]}, "ground_state": {"method": "r²SCAN+rVV10", "program": "our DFT code", "energy_above_hull_meV_per_atom": 3, "magnetic_order": "none"}, "notes_on_the_results": {"notes": ["VASP then relaxed the perfect cell and seven of the defect's structures in DD-RSH-CAM, on the same lattice but without dispersion forces. The perfect cell's atoms hardly moved. The valence-band top is the perfect cell's highest level, moved by r²SCAN's step from its k-point to the true top, and the gap of 0.7 eV is DD-RSH-CAM's by our DFT code. DD-RSH-CAM's share of exact exchange falls from 100% at short range to 8% at long range, which is the inverse of the crystal's electronic permittivity, and is half way between at 0.4 Å.", "With r²SCAN+rVV10, VASP also relaxed the states that are stable or nearly so in a larger supercell, of 96 atoms whose images lie 14.8 Å apart, and corrected them likewise. That changed their energies by −0.06 eV at +3, −0.11 eV at +2, −0.11 eV at +1, −0.19 eV at 0 and −0.14 eV at −1. DD-RSH-CAM wasn't run in that cell, and its energies at those charges are given the same changes.", "As the Fermi level rises through the gap, the defect's charge goes from +3 to +1, then 0. (+3/+1) lies 0.10 eV above the valence-band top and 0.62 eV below the conduction-band bottom. It takes more than one electron at once (negative U), and there the charge +2 lies 0.22 eV higher. (+1/0) is shallow: no deeper state of its electron was found, and a hydrogen-like model with a calculated band mass of 0.056 free-electron masses binds it by under 0.01 eV. No negative state was found to be stable in the gap (though the crossing (+1/−1) lies only 0.03 eV inside the conduction band).", "Counting from the valence-band top, the study from r²SCAN+rVV10's energies, in HSE06's gap of 0.7 eV, has (+1/−1) at 0.57 eV. That puts (+1/−1) 0.09 eV below HSE06's conduction-band bottom.", "At a charge of +3, its 4 nearest In (at first 2.63 Å away) move about 0.55 Å outwards. At a charge of +1, its 4 nearest In (at first 2.63 Å away) move by up to 0.4 Å outwards and 0.5 Å inwards.", "At a charge of −1 it can rearrange, but the best such structure that was found misses being stable by 0.06 eV where it comes nearest: its 4 nearest In (at first 2.63 Å away) move about 0.4 Å inwards.", "The defect's own relaxation in DD-RSH-CAM gained 0.01 eV at +3, 0.01 eV at +2, 0.01 eV at +1, 0.01 eV at 0, 0.01 eV at −1, 0.01 eV at −2 and 0.01 eV at −3.", "The following capture's numbers are only for information, and aren't settled, since one of its two states isn't counted as stable. At a charge of +3 the defect can capture an electron from the conduction-band bottom, which frees 0.39 eV. The atoms then move, by 7.5 amu^½ Å in mass-weighted distance, and give 0.43 eV to phonons, which is more than that, so it gives off no light. By the forces that set off that motion, the phonons' mean energy is 9 meV, and so the Huang–Rhys factor is 46. The two states' parabolas cross 0.00 eV up, which is the classical barrier to capture without light. Any error in DD-RSH-CAM's gap passes into these energies. This capture is at the level (+3/+2), 0.32 eV above the valence-band top and 0.39 eV below the conduction-band bottom. That isn't among the levels above, since the state at a charge of +2 misses being stable by 0.22 eV where it comes nearest. In that state, with one unpaired electron and 50% of the atoms' spin on four In, its 4 nearest In (at first 2.63 Å away) move by 0.1 to 0.3 Å outwards.", "That near the valence-band top, and at so high a charge, (+3/+1) may not lie in the gap at all, given the error of the correction for the cell's size.", "With so narrow a gap in r²SCAN the bands are far from parabolic, so the band mass is rough, and so is a shallow level's depth.", "Another form of this crystal is 1 meV per atom lower, so this one may be unstable to a distortion that this supercell can't hold.", "The remaining notes are on the crystal's structure and ground state.", "In r²SCAN+rVV10, a gap as narrow as this crystal's is often half the real one, or less."]}, "run_times": {"this_property": ["Our DFT code, r²SCAN DFPT permittivity and Born charges with their ground state (8 atoms, 256 k-points, further k-points of its own for the field's response): 25 s on 16 vCPUs (AMD EPYC).", "Our DFT code, RPA@r²SCAN dielectric matrix at one q-point with its ground state (8 atoms, 4 k-points, 916 empty bands, 150 eV screening cutoff): 16 s on 16 vCPUs (AMD EPYC).", "Our DFT code, DD-RSH-CAM single point (8 atoms, 5×5×5 k-mesh): 47 s on 16 vCPUs (AMD EPYC).", "Our DFT code, DD-RSH-CAM's screened stand-in single point with band energies (8 atoms, 5×5×5 k-mesh, bands at 2 k-points): 66 s on 16 vCPUs (AMD EPYC).", "Our DFT code, r²SCAN single point, 2 runs (8 atoms): 6 s (54 k-points) and 9 s (256 k-points) on 4 vCPUs (AMD EPYC).", "Our DFT code, r²SCAN single point with band energies, 4 runs (8 atoms, 5×5×5 k-mesh): from 6 s (bands at 2 k-points) to 11 s (bands at 4 k-points) on 4 vCPUs (AMD EPYC), summing to 37 s.", "Our DFT code, HSE06 single point with band energies (8 atoms, 5×5×5 k-mesh, bands at 2 k-points): 53 s on 16 vCPUs (AMD EPYC).", "Our DFT code, r²SCAN DFPT permittivity and Born charges with their ground state (8 atoms, 54 k-points): 2.2 min on 4 vCPUs (AMD EPYC).", "Our DFT code, r²SCAN DFPT Γ-point phonons with their ground state (8 atoms, 54 k-points): 11 min on 4 vCPUs (AMD EPYC).", "pydefect, finite-size charge corrections, 34 runs: 1 to 3 s each on 4 vCPUs (AMD EPYC), summing to 68 s.", "Its runs, timed or not, include those on the perfect crystal, and the semilocal search for the defect's structures."]}}